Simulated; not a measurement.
{"formula": "LaYGaAl", "space_group": "F-43m", "property": "relaxed structure and formation energy", "method": {"name": "r²SCAN", "program": "dft", "known_error": "On alloys and other crystals with few anions or none in our tests, it missed measured formation enthalpies by 0.05 eV per atom and volumes by 1.5% on average. Its competing phases and elements may have used any of our builds. Put on one zero, their energies agreed within 0.13 meV per atom in nine of ten, but about one magnetic run in fifty ended in another state."}, "notes": ["A learned potential took the relaxation's first steps, and DFT finished it. No distortion of lower symmetry was looked for, except any that an order of spins or orbitals brings, so the crystal may be unstable against one.", "The hull is built from a list of measured and predicted phases of these elements, in the same method. Most of those were relaxed by a learned potential and then loosely by DFT, which in a few left the potential's cell as it was.", "In our tests the cohesive energies of 22 transition metals missed by 0.4 eV per atom on average, and a compound carries its elements' errors in proportion.", "The states at the Fermi level are averaged over about 0.1 eV.", "Our list of phases has no other structure of this formula, so none was compared."], "values": {"formation_energy_eV_per_atom": -0.507, "energy_above_hull_meV_per_atom": 109, "cohesive_energy_eV_per_atom": 4.13, "band_gap_eV": 0.0, "states_at_fermi_level_per_eV_per_atom": 0.37, "unenhanced_sommerfeld_coefficient_mJ_per_K2_per_mol_of_atoms": 0.87, "density_g_per_cm3": 5.35, "volume_Å3_per_atom": 25.17, "magnetic_order": "none", "dimensions_of_bonding": 3, "is_polar": false, "nearest_neighbours_Å": {"La–Al": 3.2, "La–Ga": 3.2, "Y–Ga": 3.2}, "neighbours": {"La": "4 Ga at 3.20 Å, 4 Al at 3.20 Å and 6 Y at 3.69 Å", "Y": "4 Ga at 3.20 Å, 4 Al at 3.20 Å and 6 La at 3.69 Å", "Ga": "4 La at 3.20 Å and 4 Y at 3.20 Å", "Al": "4 La at 3.20 Å and 4 Y at 3.20 Å"}, "shortest_distances_of_other_pairs_Å": {"Ga–Al": 3.69}, "lowest_mixture_of_other_formulas": [{"formula": "LaAl", "space_group": "Cmcm", "share_of_atoms": 0.5, "formation_energy_eV_per_atom": -0.466, "structure_is_from": "the Materials Project"}, {"formula": "YGa", "space_group": "Cmcm", "share_of_atoms": 0.5, "formation_energy_eV_per_atom": -0.764, "structure_is_from": "the Materials Project"}], "energy_above_that_mixture_meV_per_atom": 109}, "structure": {"cell": {"a": 7.385}, "sites": [["La", "4a", 0, 0, 0], ["Y", "4b", 0.5, 0.5, 0.5], ["Ga", "4c", 0.25, 0.25, 0.25], ["Al", "4d", 0.75, 0.75, 0.75]], "relaxed_in": "r²SCAN", "before_relaxation": {"source": "a calculated one from the Alexandria database", "space_group": "F-43m", "cell": {"a": 7.392}, "sites": [["La", "4a", 0, 0, 0], ["Y", "4b", 0.5, 0.5, 0.5], ["Ga", "4c", 0.25, 0.25, 0.25], ["Al", "4d", 0.75, 0.75, 0.75]]}}, "notes_on_the_results": {"notes": ["The formation energy is relative to double hcp La, hcp Y (ferromagnetic in r²SCAN, unlike the real metal; the moments lower that metal by about 40 meV per Y atom), α-Ga and fcc Al.", "No lower state came from starting with parallel or opposed spins."]}, "run_times": {"relaxation_and_ground_state": ["The learned potential PET-MAD, first guess at the structure, which DFT may not use (4 atoms): 10 s on 4 vCPUs (AMD EPYC).", "r²SCAN single point, 9 runs: from 5 s (4 atoms, 432 k-points, light settings) to 15 s (8 atoms, 256 k-points, spin-polarised, light settings) on 4 vCPUs (Intel Xeon), summing to 87 s.", "r²SCAN relaxation, 2 runs (4 atoms, 4 steps): 8 s (7×7×7 k-mesh) and 22 s (13×13×13 k-mesh) on 4 vCPUs (Intel Xeon).", "r²SCAN single point with band energies (4 atoms, 432 k-points, bands at 96 k-points): 9 s on 4 vCPUs (Intel Xeon).", "Together these used 9.1 vCPU-minutes."]}}